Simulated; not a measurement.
{"formula": "Sr4Sn3O10", "space_group": "I4/mmm", "property": "electric field gradients and quadrupole couplings", "method": {"name": "r²SCAN", "program": "dft", "known_error": "In our tests on 74 crystals, 83 quadrupole couplings of various elements lay typically 10% from the measured ones, and within 25% four times in five, though small ones can be far off."}, "notes": ["The gradients are for atoms at rest. Vzz is the tensor's principal value of largest size. A coupling is the size of eQVzz/h, for the isotope's tabulated quadrupole moment Q (Stone, IAEA, INDC(NDS)-0833, 2021). A site's number counts its element's sites in the structure's order.", "Spin–orbit coupling is left out, which can move the gradients at and beside Sn. In our tests it moved some heavy elements' by next to nothing, and Bi's in Bi₂Se₃ by over half.", "The remaining notes are on the crystal's structure and ground state.", "The gap in r²SCAN is typically 20 to 30% too narrow, by our tests."], "values": {"sites": {"Sr1": {"Vzz_1e21_V_per_m2": -6.77, "asymmetry": 0.0, "isotope": "87Sr", "quadrupole_coupling_size_MHz": 49.9, "highest_NQR_line_MHz": 8.32}, "Sr2": {"Vzz_1e21_V_per_m2": 0.49, "asymmetry": 0.0, "isotope": "87Sr", "quadrupole_coupling_size_MHz": 3.59, "highest_NQR_line_MHz": 0.598}, "Sn1": {"Vzz_1e21_V_per_m2": -0.76, "asymmetry": 0.0}, "Sn2": {"Vzz_1e21_V_per_m2": -3.48, "asymmetry": 0.0}, "O1": {"Vzz_1e21_V_per_m2": 8.75, "asymmetry": 0.03, "Vzz_axis": "at right angles to c (towards a neighbouring Sn)", "isotope": "17O", "quadrupole_coupling_size_MHz": 5.42, "highest_NQR_line_MHz": 1.62}, "O2": {"Vzz_1e21_V_per_m2": 8.92, "asymmetry": 0.0, "Vzz_axis": "along c (towards a neighbouring Sn)", "isotope": "17O", "quadrupole_coupling_size_MHz": 5.52, "highest_NQR_line_MHz": 1.66}, "O3": {"Vzz_1e21_V_per_m2": 4.35, "asymmetry": 0.0, "Vzz_axis": "along c (towards a neighbouring Sn)", "isotope": "17O", "quadrupole_coupling_size_MHz": 2.69, "highest_NQR_line_MHz": 0.808}, "O4": {"Vzz_1e21_V_per_m2": 8.46, "asymmetry": 0.07, "Vzz_axis": "at right angles to c (towards a neighbouring Sn)", "isotope": "17O", "quadrupole_coupling_size_MHz": 5.24, "highest_NQR_line_MHz": 1.57}}}, "structure": {"cell": {"a": 4.063, "c": 28.777}, "sites": [["Sr", "4e", 0, 0, 0.2963], ["Sr", "4e", 0, 0, 0.4304], ["Sn", "2a", 0, 0, 0], ["Sn", "4e", 0, 0, 0.1416], ["O", "4c", 0, 0.5, 0], ["O", "4e", 0, 0, 0.0706], ["O", "4e", 0, 0, 0.2127], ["O", "8g", 0, 0.5, 0.14]], "relaxed_in": "r²SCAN", "starting_structure": "a calculated one from the Open Quantum Materials Database"}, "ground_state": {"method": "r²SCAN", "program": "dft", "energy_above_hull_meV_per_atom": 20, "magnetic_order": "none"}, "notes_on_the_results": {"notes": ["By Löwdin's projections, O1's p orbital along the axis of Vzz holds 1.54 electrons, and the two across it 1.78 each on average; O2's p orbital along the axis of Vzz holds 1.54 electrons, and the two across it 1.78 each on average; O4's p orbital along the axis of Vzz holds 1.55 electrons, and the two across it 1.78 each on average. These counts move charge from anions to cations, so they compare only between sites with like neighbours, and to about 0.03 electron. They can explain a change of tens of percent in a gradient, but no smaller one."]}, "run_times": {"this_property": ["r²SCAN single point with electric field gradients (17 atoms, 243 k-points): 8 s on 4 vCPUs (AMD EPYC).", "r²SCAN single point (17 atoms, 243 k-points): 11 s on 4 vCPUs (AMD EPYC).", "Together these used 76 vCPU-seconds."]}}